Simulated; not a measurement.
{"formula": "CsSnCl3", "space_group": "Pm-3m", "property": "an insulator's gap by self-consistent GW, with excitons in the screening", "method": {"name": "QSGW with the vertex, starting from the crystal as relaxed in r²SCAN+rVV10", "program": "VASP 6.6.1; our DFT code", "as_run": ["QSGW with the vertex, by VASP on top of our DFT code's G₀W₀, on the structure that r²SCAN+rVV10 relaxed in our DFT code, without spin–orbit coupling or phonons. Starting from HSE06, the levels and orbitals are iterated in both G and the screening, first plainly and then with the attraction between electrons and holes in the screening."], "by_quantity": ["band gap, least direct gap: QSGW with the vertex"], "in_general": "Quasiparticle self-consistent GW, with a vertex that adds the attraction between electrons and holes to its screening, and so removes most of plain QSGW's excess. A like method missed measured gaps by 0.3 eV on average over 101 crystals (Großmann and colleagues, 2025). Spin–orbit coupling and phonons, which both narrow gaps, are left out. Our DFT code calculates the first step and VASP the further cycles. Our own scripts extrapolate the first step in plane waves and k-points, add the cycles' change, corrected for their coarse mesh, and interpolate onto denser bands.", "caveats": ["The vertex's step is from 16 k-points, with 22 filled bands and 28 empty ones. The numerical error is about ±0.17 eV, its largest part from the vertex's bands and cycles."]}, "notes": ["QSGW with the vertex, by VASP on top of our DFT code's G₀W₀, on the structure that r²SCAN+rVV10 relaxed in our DFT code, without spin–orbit coupling or phonons. Starting from HSE06, the levels and orbitals are iterated in both G and the screening, first plainly and then with the attraction between electrons and holes in the screening.", "The attraction between electrons and holes makes the electrons screen more strongly, and that is what narrows the gap."], "values": {"band_gap_by_QSGW_with_the_vertex_in_eV": 2.27, "least_direct_gap_by_QSGW_with_the_vertex_in_eV": 2.27}, "structure": {"cell": {"a": 5.521}, "sites": [["Cs", "1a", 0, 0, 0], ["Sn", "1b", 0.5, 0.5, 0.5], ["Cl", "3c", 0, 0.5, 0.5]], "relaxed_in": "r²SCAN+rVV10", "starting_structure": "a calculated one from the Materials Project"}, "notes_on_the_results": {"notes": ["Band gap by QSGW with the vertex: 2.27 eV, direct, at R.", "Between the two edge states HSE06 gives a gap of 1.15 eV, one step of GW from it gives 2.05, QSGW gives 2.50 and QSGW with the vertex gives 2.27.", "Spin–orbit coupling narrows r²SCAN's gap by 0.35 eV, which isn't included."], "on_the_method": {"uncertainty_of_the_calculation": {"band gap": "0.17 eV"}}}, "run_times": {"this_calculation": ["Our DFT code, G₀W₀@HSE06 quasiparticle energies with their ground state, 2 runs (5 atoms, 404 bands, 100 eV screening cutoff): 48 s (32 k-points) and 70 s (54 k-points) on 4 vCPUs (Intel Xeon).", "Our DFT code, G₀W₀@HSE06 quasiparticle energies with their ground state (5 atoms, 128 k-points, 404 bands, 100 eV screening cutoff): 18 s on 16 vCPUs (AMD EPYC).", "Our DFT code, G₀W₀@r²SCAN quasiparticle energies with their ground state, 3 runs (5 atoms, 2 k-points): from 9 s (404 bands, 100 eV screening cutoff) to 41 s (1,628 bands, 260 eV screening cutoff) on 4 vCPUs (Intel Xeon), summing to 76 s.", "Our DFT code, G₀W₀@r²SCAN quasiparticle energies with their ground state (5 atoms, 2 k-points, 3,083 bands, 400 eV screening cutoff): 25 s on 16 vCPUs (AMD EPYC).", "Our DFT code, r²SCAN+rVV10 single point with band energies (5 atoms, 128 k-points, bands at 16 k-points): 8 s on 4 vCPUs (Intel Xeon).", "Our DFT code, r²SCAN single point, 2 runs (5 atoms): 5 s (256 k-points) and 6 s (54 k-points) on 4 vCPUs (AMD EPYC).", "Our DFT code, r²SCAN single point with band energies, 2 runs (5 atoms, 128 k-points): 6 s (bands at 48 k-points) and 6 s (bands at 2 k-points) on 4 vCPUs (AMD EPYC).", "Our DFT code, r²SCAN+SOC single point with band energies (5 atoms, 5×5×5 k-mesh, with a search for the band edges over many further k-points): 10 s on 16 vCPUs (Intel Xeon)."]}}